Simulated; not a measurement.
{"formula": "Sn2SbCl7", "space_group": "C2/c", "property": "relaxed structure and formation energy", "method": {"name": "r²SCAN+rVV10", "program": "dft", "known_error": "On crystals of molecules or chains in our tests, it missed measured formation enthalpies by 0.07 eV per atom and volumes by 3% on average. Its competing phases and elements may have used any of our builds. Put on one zero, their energies agreed within 0.13 meV per atom in nine of ten, but about one magnetic run in fifty ended in another state."}, "notes": ["The values with spin–orbit coupling rest on a further run, with no atom moved. All the others leave it out.", "The hull is built from a list of measured and predicted phases of these elements, in the same method. Most of those were relaxed by a learned potential and then loosely by DFT, which in a few left the potential's cell as it was.", "A label such as Cl1 counts that element's sites, in the structure's order.", "Our list of phases has no other structure of this formula, so none was compared.", "The gap of a halide in r²SCAN+rVV10 is typically 25 to 35% too narrow, by our tests."], "caution": "Some of these results are doubtful; see the notes after them.", "values": {"formation_energy_eV_per_atom": -1.107, "energy_above_hull_meV_per_atom": 64, "cohesive_energy_eV_per_atom": 3.0, "band_gap_eV": 3.28, "gap_is_direct": false, "least_direct_gap_eV": 3.37, "density_g_per_cm3": 3.48, "volume_Å3_per_atom": 28.99, "magnetic_order": "none", "formation_energy_with_spin_orbit_eV_per_atom": -1.098, "band_gap_with_spin_orbit_eV": 3.19, "least_direct_gap_with_spin_orbit_eV": 3.27, "dimensions_of_bonding": 1, "is_polar": false, "nearest_neighbours_Å": {"Sb–Cl": 2.43, "Sn–Cl": 2.46}, "neighbours": {"Sn": "4 Cl (3 at 2.46 to 2.67 and 1 at 3.18 Å) [SnCl₄, all to one side, with angles of 69 to 152°; 4 more Cl at 3.68 to 3.77 Å]", "Sb": "6 Cl (2 at 2.43, 2 at 2.66 and 2 at 3.28 Å) [1 more Cl at 3.72 Å]", "Cl1": "2 Sn at 2.67 Å (125° apart)", "Cl2": "1 Sn at 2.61 Å and 1 Sb at 2.66 Å (Sn–Cl–Sb 95°)", "Cl3": "1 Sb at 2.43 Å and 1 Sn at 3.18 Å (Sb–Cl–Sn 87°)", "Cl4": "1 Sn at 2.46 Å and 1 Sb at 3.28 Å (Sn–Cl–Sb 84°)"}, "shortest_distances_of_other_pairs_Å": {"Sn–Sb": 3.89}, "lowest_mixture_of_other_formulas": [{"formula": "SnCl2", "space_group": "Pnma", "share_of_atoms": 0.6, "formation_energy_eV_per_atom": -1.218, "structure_is_from": "the Materials Project"}, {"formula": "SbCl3", "space_group": "Pnma", "share_of_atoms": 0.4, "formation_energy_eV_per_atom": -1.099, "structure_is_from": "the Materials Project"}], "energy_above_that_mixture_meV_per_atom": 64}, "structure": {"cell": {"a": 16.006, "b": 9.187, "c": 11.007, "beta": 134.24}, "sites": [["Sn", "8f", 0.1231, 0.2066, 0.2017], ["Sb", "4e", 0, 0.7454, 0.25], ["Cl", "4e", 0, 0.3406, 0.25], ["Cl", "8f", 0.0794, 0.1866, 0.6109], ["Cl", "8f", 0.1509, 0.0834, 0.9616], ["Cl", "8f", 0.1416, 0.4343, 0.1046]], "relaxed_in": "r²SCAN+rVV10", "before_relaxation": {"source": "a calculated one from the Alexandria database", "space_group": "C2/c", "cell": {"a": 16.065, "b": 10.532, "c": 11.109, "beta": 125.13}, "sites": [["Sn", "8f", 0.0776, 0.2026, 0.1411], ["Sb", "4e", 0, 0.77, 0.25], ["Cl", "4e", 0, 0.3508, 0.25], ["Cl", "8f", 0.0988, 0.2028, 0.6204], ["Cl", "8f", 0.1159, 0.0661, 0.9222], ["Cl", "8f", 0.1232, 0.3841, 0.0463]]}}, "notes_on_the_results": {"notes": ["DFT reaches this structure both by itself and after a learned potential has taken the relaxation's first steps. No distortion of lower symmetry was looked for, except any that an order of spins or orbitals brings, so the crystal may be unstable against one.", "The crystal's relaxation moved far from the starting structure.", "Through its 4 Cl, Sn shares a face with 1 Sb, and a corner with 1 Sn (Sn–Cl–Sn 125°). Through its 6 Cl, Sb shares faces with 2 Sn.", "The strongest bonds, judged by their lengths, form chains, and the shortest contact between those is Cl–Cl at 3.39 Å.", "The formation energy is relative to grey Sn, rhombohedral Sb and Cl₂ molecules.", "No moments survive from a start with parallel spins.", "The band gap is indirect, from a point near k = (0, 0.33, 0) to a point near k = (0.61, 0, 0.11). The least direct gap lies at the zone-boundary point k = (0.5, 0.5, −0.5). Here k is in the reciprocal axes of the conventional cell."]}, "run_times": {"relaxation_and_ground_state": ["The learned potential PET-MAD, first guess at the structure, which DFT may not use (20 atoms): 18 s on 4 vCPUs (AMD EPYC).", "r²SCAN+rVV10 single point, 2 runs (20 atoms, 16 k-points, spin-polarised): 11 to 13 s each on 16 vCPUs (Intel Xeon).", "r²SCAN+rVV10 single point (20 atoms, 16 k-points): 21 s on 4 vCPUs (Intel Xeon).", "r²SCAN+rVV10 relaxation, 5 runs (20 atoms): from 8 s (18 k-points, 2 steps) to 23 s (16 k-points, 7 steps) on 16 vCPUs, summing to 75 s.", "r²SCAN+rVV10 single point with band energies, 4 runs (20 atoms, 18 k-points): from 13 s (bands at 17 k-points) to 28 s (bands at 51 k-points) on 16 vCPUs (Intel Xeon), summing to 70 s.", "r²SCAN+rVV10+SOC single point with band energies (20 atoms, 16 k-points, bands at 13 k-points): 22 s on 16 vCPUs (Intel Xeon).", "Together these used 54 vCPU-minutes."]}}